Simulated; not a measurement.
{"formula": "TaMo2", "space_group": "P-3m1", "property": "relaxed structure and formation energy", "method": {"name": "r²SCAN", "program": "dft", "known_error": "On alloys and other crystals with few anions or none in our tests, it missed measured formation enthalpies by 0.05 eV per atom and volumes by 1.5% on average. Its competing phases and elements may have used any of our builds. Put on one zero, their energies agreed within 0.13 meV per atom in nine of ten, but about one magnetic run in fifty ended in another state."}, "notes": ["A learned potential took the relaxation's first steps, and DFT finished it. No distortion of lower symmetry was looked for, except any that an order of spins or orbitals brings, so the crystal may be unstable against one.", "The values with spin–orbit coupling rest on a further run, with no atom moved. All the others leave it out.", "The hull is built from a list of measured and predicted phases of these elements, in the same method. Most of those were relaxed by a learned potential and then loosely by DFT, which in a few left the potential's cell as it was.", "In our tests the cohesive energies of 22 transition metals missed by 0.4 eV per atom on average, and a compound carries its elements' errors in proportion.", "The states at the Fermi level are averaged over about 0.1 eV.", "A label such as Mo1 counts that element's sites, in the structure's order.", "The formation energy is relative to bcc Ta and bcc Mo."], "structure": {"cell": {"a": 4.519, "c": 5.529}, "sites": [["Ta", "2d", "1/3", "2/3", 0.1647], ["Mo", "1a", 0, 0, 0], ["Mo", "1b", 0, 0, 0.5], ["Mo", "2d", "1/3", "2/3", 0.6629]], "relaxed_in": "r²SCAN", "before_relaxation": {"source": "a calculated one from the Alexandria database", "space_group": "P-3m1", "cell": {"a": 4.536, "c": 5.563}, "sites": [["Ta", "2d", "1/3", "2/3", 0.1651], ["Mo", "1a", 0, 0, 0], ["Mo", "1b", 0, 0, 0.5], ["Mo", "2d", "1/3", "2/3", 0.6639]]}}, "values": {"formation_energy_eV_per_atom": -0.157, "energy_above_hull_meV_per_atom": 25, "cohesive_energy_eV_per_atom": 6.56, "band_gap_eV": 0.0, "states_at_fermi_level_per_eV_per_atom": 0.47, "unenhanced_sommerfeld_coefficient_mJ_per_K2_per_mol_of_atoms": 1.12, "density_g_per_cm3": 12.66, "volume_Å3_per_atom": 16.3, "magnetic_order": "none", "formation_energy_with_spin_orbit_eV_per_atom": -0.164, "band_gap_with_spin_orbit_eV": 0.0, "states_at_fermi_level_with_spin_orbit_per_eV_per_atom": 0.48, "dimensions_of_bonding": 3, "is_polar": false, "nearest_neighbours_Å": {"Ta–Mo": 2.75, "Mo–Mo": 2.76}, "neighbours": {"Ta": "11 Mo (8 at 2.75 to 2.78 and 3 at 3.20 Å) and 3 Ta at 3.18 Å", "Mo1": "6 Ta at 2.76 Å and 8 Mo (2 at 2.76 and 6 at 3.21 Å)", "Mo2": "8 Mo at 2.76 Å and 6 Ta at 3.20 Å", "Mo3": "5 Ta (1 at 2.75, 1 at 2.77 and 3 at 2.78 Å) and 9 Mo (3 at 2.76, 3 at 3.17 and 3 at 3.21 Å)"}, "lowest_mixture_of_other_formulas": [{"formula": "Ta3Mo7", "space_group": "Amm2", "share_of_atoms": 0.667, "formation_energy_eV_per_atom": -0.164, "structure_is_from": "our own calculations"}, {"formula": "Ta2Mo3", "space_group": "I4/mmm", "share_of_atoms": 0.333, "formation_energy_eV_per_atom": -0.199, "structure_is_from": "Alexandria"}], "energy_above_that_mixture_meV_per_atom": 19}, "notes_on_the_results": {"notes": ["The crystal lies 25 meV per atom above another structure of this formula, one from OQMD in space group I4/mmm. That structure has a formation energy of −0.182 eV per atom and 16.3 Å³ per atom, and is listed with 3 atoms in its primitive cell. On its own mesh of k-points, that structure's gap is zero in r²SCAN.", "No lower state came from starting with parallel spins."]}, "run_times": {"relaxation_and_ground_state": ["The learned potential PET-MAD, first guess at the structure, which DFT may not use (6 atoms): 10 s on 4 vCPUs (AMD EPYC).", "r²SCAN single point, 5 runs (6 atoms): from 9 s (448 k-points, light settings) to 16 s (972 k-points) on 4 vCPUs (Intel Xeon), summing to 58 s.", "r²SCAN relaxation (6 atoms, 448 k-points, 6 steps): 16 s on 4 vCPUs (Intel Xeon).", "r²SCAN single point with band energies (6 atoms, 525 k-points, bands at 231 k-points): 23 s on 4 vCPUs (Intel Xeon).", "r²SCAN single point with density of states (6 atoms, 243 k-points, 1,944-point k-mesh for the density of states): 13 s on 4 vCPUs (Intel Xeon).", "r²SCAN+SOC single point with density of states (6 atoms, 243 k-points, 1,944-point k-mesh for the density of states): 18 s on 16 vCPUs (Intel Xeon).", "Together these used 13 vCPU-minutes."]}}